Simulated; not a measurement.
{"subject": "Diffusion of one Co adatom on Ag(111) under 3% of biaxial compression", "series": ["Adatoms on Ag(111) under 3% of biaxial compression, in which the adatom changes", "Co adatoms on Ag(111), under strain, in which the biaxial strain changes"], "substrate": "The cell has Ag₆₄ and one adatom, in 11.19 × 11.19 Å at 60°, and is 22.6 Å high. It was cut from the fcc crystal (a = 4.077 Å in r²SCAN+rVV10), with close-packed rows along x, and its lowest 32 atoms are held. The clean slab was relaxed in each semilocal method, also from one random shake, which found nothing lower by over 0.02 eV. No other reconstruction was tried, whatever the real face does.", "method": {"r²SCAN+rVV10": "Plane-wave PAW in the DFT code, with a cutoff of 510 eV (the middle of a smooth one), 3 × 3 k-points centred on Γ, Gaussian smearing of 0.15 eV extrapolated to zero, and a dipole correction. Spin is collinear, with a free moment. Each site and saddle is converged to 0.03 eV/Å on DFT's own forces, and each saddle's DFT curvature along its path is negative or nearly zero, unless a doubt says otherwise. Forces had an SCF tolerance of 1e-6 eV an atom, which is looser than the default. Each energy had the default, and the program's search for lower electronic states.", "PBEsol": "Converged in the same way at its own lattice constant (-0.6%), with a cutoff of 420 eV. Its points began at r²SCAN+rVV10's, and it had no search of its own for other sites or paths.", "RPBE": "Converged in the same way at its own lattice constant (+3.3%), with a cutoff of 420 eV. Its points began at r²SCAN+rVV10's, and it had no search of its own for other sites or paths.", "search": "The learned potential PET-OMat-S v1.0.0, corrected to this case's 14 r²SCAN+rVV10 points, proposed the structures. From 6 unlike places it found 2 sites and traced 1 path between sites, and 4 exchanges with one surface atom, of which DFT followed the lowest if it came within about 0.6 eV of the hops. Every energy here is DFT's, but which sites a saddle joins, and the stability of each point in other directions, rest on that corrected potential. An exchange that DFT didn't follow can still end far below the adatom's lowest site.", "left_out": "The energies have no zero-point or thermal part, and no spin–orbit coupling. The cell is neutral, and the surface has no defects but those named."}, "known_errors": ["No measurement on a strained, capped, alloyed or partly covered metal was compared. Against 87 measured barriers on flat faces, mostly of metals, r²SCAN+rVV10's median error is 26% (0.08 eV), more often too high than too low, which misses our mark of 20%. Between cases that share an adatom or a substrate and differ by over 0.1 eV, it has the right order in 169 of 186 pairs, with a mean error of 47% of the mean difference. The measurements have errors too, and those of different laboratories sometimes differ severalfold. On the 67 that all three have, the median errors are 25% in r²SCAN+rVV10, 26% in PBEsol and 19% in RPBE.", "Against 26 measured adsorption energies of metal atoms, nearly all on metals, r²SCAN+rVV10's median error is 26% (0.53 eV; always guessing the measured median gives 15%), and it binds too strongly in 21. That misses our mark of 10%.", "A harder search from other starts, begun on another potential, was made for 24 random cases of this sort. It changed none of 31 barriers by over 0.03 eV, and 2 more had a value in only one of the searches. Rearranged structures are only met by chance, and it met one over 0.1 eV below the usual search's lowest in 1 of those cases. In one its lowest site was 1.6 eV (20%) higher.", "In 15 random cases on flat metals, two more layers with a finer k-mesh and more vacuum changed barriers by a mean of 0.01 eV (2% of their mean size) and at most 0.03 eV, and adsorption energies by a mean of 0.04 eV (1% or less of their mean size) and at most 0.14 eV. In 1 case the larger cell gave no barrier. In one more the two cells' lowest sites were unlike structures, 2.8 eV apart.", "In 11 random cases on flat metals, a wider cell changed barriers by a mean of 0.01 eV (3% of their mean size) and at most 0.07 eV, and adsorption energies by a mean of 0.04 eV (1% of their mean size) and at most 0.11 eV. In one more the two cells' lowest sites were unlike structures, 1.1 eV apart."], "meanings": "An adsorption energy is from the clean slab and the free atom, and is negative where the atom binds. A barrier for hopping is the highest saddle on the lowest route that was found from the adatom's lowest site to a copy of it, less that site's energy. A structure counts as rearranged, and not as a site, if an atom of the slab has left its place, or if the adatom lies over 2 Å below where it would touch the slab from above (by covalent radii).", "energies_eV": {"barrier for hopping, in the easiest direction": {"r²SCAN+rVV10": 0.039, "PBEsol": 0.054, "RPBE": 0.034}, "adsorption energy": {"r²SCAN+rVV10": -2.464, "PBEsol": -2.654, "RPBE": -1.76}}, "agreement_between_methods": ["The barrier for hopping spans 0.020 eV among these 3 methods, or 47% of their mean size.", "The adsorption energy spans 0.894 eV among these 3 methods, or 39% of their mean size.", "They agree on the sign of each energy that more than one of them gives."], "rates_per_second": {"about": "At 25, 100, 250 and 400 °C, for crossing one copy of that saddle from the site that its barrier counts from, by transition-state theory with no tunnelling or recrossing. Every method takes r²SCAN+rVV10's prefactors, which treat the adatom alone, on a held slab, as a quantum harmonic oscillator. The prefactors haven't been checked against measurements, and an error of 0.1 eV in a barrier changes a rate 49-fold at 25 °C and 5.6-fold at 400 °C.", "hopping, in the easiest direction": {"prefactor": "2.0e12, 2.0e12, 2.0e12, 2.0e12 (from vibrations of 2.6, 2.6 and 5.3 THz at the site, and 3.5 and 5.3 THz across the saddle)", "note": "The barrier is under 3 kT from 25 °C in r²SCAN+rVV10, PBEsol and RPBE. The motion is then no longer by separate hops, and the rate is only a scale.", "r²SCAN+rVV10": "4.3e11, 5.9e11, 8.3e11, 1.0e12", "PBEsol": "2.4e11, 3.7e11, 6.0e11, 7.8e11", "RPBE": "5.3e11, 6.9e11, 9.3e11, 1.1e12", "fastest_over_slowest": "2.2, 1.9, 1.6, 1.4"}}, "routes_in_r²SCAN+rVV10": {"barrier for hopping, in the easiest direction": "Routes of this height span the whole plane. On the corrected potential one of them has 2 moves, of 1.6 and 1.6 Å, and advances by (1.4, 2.4) Å."}, "sites_and_saddles_in_r²SCAN+rVV10": {"lowest site": {"place": "an fcc hollow (above no atom of the second layer)", "nearest_neighbours_A": "1 Ag at 2.56, 2 Ag at 2.57", "height_over_the_clean_slab's_outermost_atom_A": 1.94, "most_displaced_atom_of_the_slab": "Ag, by 0.04 Å", "adatom's_Bader_charge_e": 0.22, "adatom's_Hirshfeld_moment_muB": 2.15, "cell's_moment_muB": 2.15, "change_in_the_work_function_eV": -0.36, "atoms_around_the_adatom_A": "Co 0.00 0.00 0.00; Ag -1.42 -0.82 -1.97; Ag 1.43 -0.82 -1.97; Ag 0.00 1.65 -1.97; Ag 0.00 -3.22 -1.92; Ag -2.79 1.61 -1.91; Ag 2.79 1.61 -1.92"}, "saddle of the hop": {"energy_over_the_lowest_site_eV": 0.039, "place": "a bridge", "nearest_neighbours_A": "2 Ag at 2.51, 1 Ag at 2.93, 1 Ag at 2.98", "height_over_the_clean_slab's_outermost_atom_A": 1.92, "most_displaced_atom_of_the_slab": "Ag, by 0.16 Å", "adatom's_Bader_charge_e": 0.22, "adatom's_Hirshfeld_moment_muB": 2.16, "cell's_moment_muB": 2.14, "change_in_the_work_function_eV": -0.35, "adatom's_rough_share_of_the_motion_along_the_path": 0.98, "atoms_around_the_adatom_A": "Co 0.00 0.00 0.00; Ag -1.47 0.03 -2.03; Ag 1.47 0.03 -2.03; Ag 0.00 -2.33 -1.78; Ag 0.00 2.38 -1.78; Ag -2.81 -2.40 -1.91; Ag 2.81 -2.40 -1.91; Ag -2.81 2.46 -1.92; Ag 2.81 2.46 -1.92"}, "other site 1": {"energy_over_the_lowest_site_eV": 0.001, "place": "an hcp hollow (above an atom of the second layer)", "nearest_neighbours_A": "3 Ag at 2.57", "height_over_the_clean_slab's_outermost_atom_A": 1.95, "most_displaced_atom_of_the_slab": "Ag, by 0.04 Å", "adatom's_Bader_charge_e": 0.22, "adatom's_Hirshfeld_moment_muB": 2.15, "cell's_moment_muB": 2.15, "change_in_the_work_function_eV": -0.36, "atoms_around_the_adatom_A": "Co 0.00 0.00 0.00; Ag 1.42 0.82 -1.97; Ag 0.00 -1.65 -1.97; Ag -1.42 0.82 -1.97; Ag 0.00 3.22 -1.92; Ag 2.79 -1.61 -1.92; Ag -2.79 -1.61 -1.92"}}, "clean_surface": {"work_function_eV": {"r²SCAN+rVV10": 4.52, "PBEsol": 4.64, "RPBE": 4.24}, "top_layer's_d_band_centre_from_the_Fermi_level_eV": {"r²SCAN+rVV10": {"Ag": -4.57}}}, "free_atom": {"moment_muB": {"r²SCAN+rVV10": 3.0, "PBEsol": 3.0, "RPBE": 3.0}}, "run_times": ["r²SCAN+rVV10 relaxation of a bulk metal in the DFT code (1 atoms): 8 s on 8 vCPUs (AMD EPYC).", "r²SCAN+rVV10 relaxation of a clean slab (64 atoms): 320 s on 16 vCPUs (AMD EPYC).", "search for sites and paths on the learned potential PET-OMat-S v1.0.0 (65 atoms): 144 s on 8 vCPUs (AMD EPYC).", "r²SCAN+rVV10 single points that steer the search in the DFT code, 5 runs (65 atoms): 27 to 37 s each on one H100.", "search for sites and paths on the learned potential PET-OMat-S v1.0.0, corrected to the DFT points so far, 3 runs (65 atoms): 82 to 222 s each on 8 vCPUs (AMD EPYC, Intel Xeon).", "r²SCAN+rVV10 points that settle a minimum, and its search for lower states, in the DFT code, 2 runs (65 atoms): 41 to 46 s each on one H100.", "r²SCAN+rVV10 points that settle a saddle, and its search for lower states, in the DFT code (65 atoms): 72 s on one H100.", "r²SCAN+rVV10 single point of a clean slab, with the search for lower states, in the DFT code (64 atoms): 27 s on one H100.", "r²SCAN+rVV10 states of a free atom in the DFT code (1 atoms): 152 s on 8 vCPUs (AMD EPYC).", "r²SCAN+rVV10 single points for the adatom's vibrations in the DFT code, 2 runs (65 atoms): 71 to 80 s each on one H100.", "PBEsol relaxation of a bulk metal in the DFT code (1 atoms): 8 s on 8 vCPUs (AMD EPYC).", "PBEsol relaxation of a clean slab, 2 runs (64 atoms): 29 to 242 s each on 16 vCPUs (AMD EPYC, Intel Xeon).", "PBEsol single point of a clean slab, with the search for lower states, in the DFT code (64 atoms): 573 s on 16 vCPUs (Intel Xeon).", "PBEsol states of a free atom in the DFT code (1 atoms): 26 s on 8 vCPUs (AMD EPYC).", "PBEsol points that settle a minimum, and its search for lower states, in the DFT code, 2 runs (65 atoms): 39 s each on one H100.", "PBEsol points that settle a saddle, and its search for lower states, in the DFT code (65 atoms): 70 s on one H100.", "RPBE relaxation of a bulk metal in the DFT code (1 atoms): 8 s on 8 vCPUs (AMD EPYC).", "RPBE relaxation of a clean slab, 2 runs (64 atoms): 37 to 377 s each on 16 vCPUs (AMD EPYC 9755, Intel Xeon).", "RPBE single point of a clean slab, with the search for lower states, in the DFT code (64 atoms): 329 s on 16 vCPUs (AMD EPYC).", "RPBE states of a free atom in the DFT code (1 atoms): 30 s on 8 vCPUs (AMD EPYC).", "RPBE points that settle a minimum, and its search for lower states, in the DFT code, 2 runs (65 atoms): 36 to 41 s each on one H100.", "RPBE points that settle a saddle, and its search for lower states, in the DFT code (65 atoms): 56 s on one H100."]}